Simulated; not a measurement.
{"formula": "RbNa5Be8O11", "space_group": "P-1", "property": "refractive index and optical absorption", "method": {"name": "r²SCAN by independent particles, moved to HSE06's gap, without excitons, local fields, phonons or spin–orbit coupling", "program": "dft", "known_error": "In our tests on 54 crystals with direct gaps over 1.2 eV, it missed the refractive index measured below the gap by 3% on average, while Abbe numbers were about a quarter too high, and absorption near the edge was often only half the measured."}, "notes": ["The onsets rest on HSE06's gap, which is too narrow in such oxides, and leave out excitons, which lower a real edge and so take back some of that error: little of it in MgO, and more than all of it in cubic Li₂O.", "The remaining notes are on the crystal's structure and ground state.", "The gap in r²SCAN is typically 20 to 30% too narrow, by our tests."], "structure": {"cell": {"a": 6.422, "b": 9.436, "c": 10.577, "alpha": 64.39, "beta": 89.39, "gamma": 70.19}, "sites": [["Rb", "2i", 0.2474, 0.265, 0.438], ["Na", "2i", 0.0899, 0.8636, 0.644], ["Na", "2i", 0.1283, 0.3601, 0.1278], ["Na", "2i", 0.2467, 0.0551, 0.0178], ["Na", "2i", 0.2512, 0.5552, 0.5273], ["Na", "2i", 0.262, 0.7663, 0.9619], ["Be", "2i", 0.0393, 0.1569, 0.7159], ["Be", "2i", 0.095, 0.6556, 0.2014], ["Be", "2i", 0.2155, 0.3914, 0.8532], ["Be", "2i", 0.2759, 0.8876, 0.3496], ["Be", "2i", 0.3331, 0.2182, 0.7409], ["Be", "2i", 0.3865, 0.7146, 0.2276], ["Be", "2i", 0.4455, 0.5882, 0.7746], ["Be", "2i", 0.4942, 0.9073, 0.7544], ["O", "2i", 0.0168, 0.3524, 0.9276], ["O", "2i", 0.0689, 0.8556, 0.4135], ["O", "2i", 0.0705, 0.3473, 0.678], ["O", "2i", 0.1249, 0.8419, 0.1644], ["O", "2i", 0.2132, 0.5732, 0.7811], ["O", "2i", 0.2875, 0.065, 0.2884], ["O", "2i", 0.304, 0.0403, 0.78], ["O", "2i", 0.3621, 0.5392, 0.2558], ["O", "2i", 0.4341, 0.2353, 0.8762], ["O", "2i", 0.4687, 0.7415, 0.7812], ["O", "2i", 0.4842, 0.7315, 0.3614]], "relaxed_in": "r²SCAN", "starting_structure": "a measured one from the Crystallography Open Database"}, "values": {"refractive_index_at_long_wavelengths": 1.58, "electronic_permittivity": 2.48, "refractive_index_at_589_nm": 1.59, "refractive_index_at_589_nm_by_polarisation": {"at 53° from b": 1.58, "at 38° from a": 1.58, "at 21° from c": 1.61}, "birefringence_at_long_wavelengths": 0.025, "birefringence_at_589_nm": 0.027, "abbe_number": 60, "onset_of_direct_absorption_at_1_per_μm_eV": 5.83, "onset_above_band_gap_eV": 0.29, "onset_of_direct_absorption_at_10_per_μm_eV": 7.55, "direct_absorption_at_589_nm_per_μm": 0, "efficiency_of_an_ideal_solar_cell_0.5_μm_thick_by_direct_absorption_percent": 0.0}, "ground_state": {"method": "r²SCAN", "program": "dft", "energy_above_hull_meV_per_atom": 0, "magnetic_order": "none"}, "notes_on_the_results": {"notes": ["Every transition is moved up by 1.05 eV, which makes the least direct gap 5.58 eV, as in HSE06. The band gap in HSE06 is 5.54 eV, and without phonons nothing is absorbed between the two. The calculated cell is nearly 2 copies of a smaller one, whose bands it folds together, so the least direct gap here may be an indirect gap of that smaller cell.", "The transition across r²SCAN's least direct gap, at Γ in this cell's folded zone, is weak: its Kane energy 2|p|²/m is 0.31 eV, as a mean over polarisations. No transition at that point up to 3.0 eV higher has a mean Kane energy of 1 eV.", "Some polarisation reaches 1 per μm at 5.67 eV, and at 6.04 eV all of them do, a spread of 0.37 eV. The first polarisation lies at 31° from c and the last at 37° from c, 67° apart."]}, "run_times": {"this_property": ["HSE06 single point with band energies (50 atoms, 12 k-points, bands at 7 k-points): 36 s on 16 vCPUs (AMD EPYC).", "r²SCAN single point with independent-particle optics (50 atoms, 36 k-points, 18-point k-mesh for the optics, 262 bands, k·p interpolation between the k-points): 59 s on 16 vCPUs (AMD EPYC).", "r²SCAN single point with independent-particle optics (50 atoms, 36 k-points, 1 k-point for the optics, 84 empty bands): 27 s on 16 vCPUs (AMD EPYC).", "Together these used 33 vCPU-minutes."]}}